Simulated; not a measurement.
{"formula": "In4Se3", "space_group": "Pnnm", "property": "sound speeds, the Debye temperature, and rough estimates of the thermal conductivity", "method": {"name": "Christoffel's equation for sound, starting from the crystal as relaxed in r²SCAN", "program": "VASP 6.6.1", "in_general": "The elastic constants, from strained cells in the ground state's own method, give the speeds and the Debye temperature. Cahill's model gives the conductivity of a glass, and Slack's formula a rough one for the crystal, with no scattering calculated and the anharmonicity guessed from Poisson's ratio. In our test on 51 measured crystals, with r²SCAN's elastic constants, Slack's was typically off by a factor of 2.6, either way. The ground state's own program gives the stresses. Our own scripts fit the elastic constants to them, and apply the published formulas."}, "structure": {"cell": {"a": 12.478, "b": 15.613, "c": 4.106}, "sites": [["In", "4g", 0.0272, 0.1888, 0], ["In", "4g", 0.1083, 0.4263, 0], ["In", "4g", 0.1441, 0.0369, 0], ["In", "4g", 0.1602, 0.7113, 0], ["Se", "4g", 0.3438, 0.4302, 0], ["Se", "4g", 0.3477, 0.0992, 0], ["Se", "4g", 0.3596, 0.7715, 0]], "relaxed_in": "r²SCAN", "starting_structure": "a calculated one from the Materials Project"}, "values": {"longitudinal_sound_speed_of_a_polycrystal_in_km/s": null, "shear_sound_speed_of_a_polycrystal_in_km/s": null, "Debye_mean_of_the_sound_speeds_in_km/s": null, "highest_sound_speed_in_any_direction_in_km/s": null, "lowest_sound_speed_in_any_direction_in_km/s": null, "acoustic_impedance_of_a_polycrystal_in_MRayl": null, "Debye_temperature_from_the_elastic_constants_in_K": null, "least_lattice_thermal_conductivity_at_300_K_by_Cahill's_model_in_W/(m_K)": null, "lattice_thermal_conductivity_at_300_K_by_Slack's_formula_in_W/(m_K)": null}, "notes_on_the_results": {"notes": ["Sound, from the elastic constants by VASP's r²SCAN: not settled, since a strained cell's calculation failed."]}, "run_times": {"this_calculation": ["The learned potential PET-OMat, finite-difference Hessian to precondition DFT's relaxation (28 atoms): 20 s on 4 vCPUs (AMD EPYC).", "VASP, r²SCAN relaxation in a fixed cell for the elastic constants, unfinished (28 atoms, 280 k-points): 10 h on 32 vCPUs (AMD EPYC).", "Together these used 333 vCPU-hours."]}}